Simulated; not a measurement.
{"formula": "Ni2PdCu", "space_group": "P4/mmm", "property": "magnetocrystalline anisotropy and orbital moments", "method": {"name": "r²SCAN with spin–orbit coupling, in the projected form, by second variation, summed by tetrahedra, without the spins' canting", "program": "dft", "known_error": "On 20 ferromagnetic metals in our tests, given their measured structures and orders, it had the measured easy direction for 16 and the anisotropy constant within a factor of two for 10, but another order can reverse its sign. r²SCAN has no unique form for spins that can tilt. On 60 random magnets with small cells, in the DFT code but with smearing, older PAW data and coarser k-meshes, the spin–orbit part in its multicollinear form, which we trust less, differed from the projected form's by a median of 21%, and had the other sign for 6."}, "notes": ["The anisotropy is for 0 K, and includes the dipolar energy. We haven't tested the orbital moments against measurements.", "The remaining notes are on the crystal's structure and ground state.", "r²SCAN can give a metal moments that are too large, or that the real one lacks, and can choose the wrong order."], "values": {"anisotropy_constant_MJ_per_m3": -0.97, "anisotropy_energy_meV_per_magnetic_atom": -0.14, "easy_plane_at_right_angles_to": "c", "direction_is_clear_of_the_k_point_error": true, "field_that_turns_it_out_of_the_plane_T": 6.1, "spin_magnetisation_T": 0.4, "orbital_moments_μB": {"spins along c": {"Ni": 0.057, "Pd": 0.019, "Cu": 0.002}, "spins along a": {"Ni": 0.065, "Pd": 0.017, "Cu": 0.003}}}, "structure": {"cell": {"a": 3.608, "c": 3.668}, "sites": [["Ni", "2e", 0, 0.5, 0.5], ["Pd", "1a", 0, 0, 0], ["Cu", "1c", 0.5, 0.5, 0]], "relaxed_in": "r²SCAN", "starting_structure": "a calculated one from the Alexandria database"}, "ground_state": {"method": "r²SCAN", "program": "dft", "energy_above_hull_meV_per_atom": 96, "magnetic_order": "ferromagnetic"}, "notes_on_the_results": {"notes": ["Spin–orbit coupling is added to the collinear state by second variation. In r²SCAN the spin moments within atomic spheres are Ni 0.76, Pd 0.21 μB.", "The spins lie in the plane at right angles to c. Along c they cost 0.144 meV per magnetic atom more, so K = −0.97 MJ/m³, to within about 0.06 from the k-points and how they are summed.", "In meV per magnetic atom, the energy along a less that along c is made of −0.135 from spin–orbit coupling in second variation with smearing, −0.007 from removing the smearing and −0.003 from the dipolar fields between the atoms (without a sample's shape). Half the change in each element's spin–orbit energy is Ni −0.146, Pd +0.022, Cu −0.004. That splits what two elements cause together equally between them, and would add up to the first part if second order were exact.", "Orbital moments are means over a site's atoms, projected on orthogonalised (Löwdin) atomic orbitals, in second variation, and positive where parallel to the atom's spin.", "As a magnet it has no easy axis, and so no magnetic hardness.", "The dipolar part is summed over the spin density of the run without spin–orbit coupling. It leaves out each atom's field on itself, taking an atom to be all the points that lie nearest to it.", "In its projected form, r²SCAN sees the spin density only along the direction that is being tested, so a tilt of the spins away from that direction has no exchange field. Symmetry lets the spins cant when they lie along some of these directions. The projected form leaves out the energy of that canting, which can exceed the whole anisotropy, and reverse its sign.", "The finest k-mesh has 6,912 points. The directions' energies are summed on it by tetrahedra, which have no smearing but converge more slowly with the k-mesh. The density, the spin and orbital moments and the elements' shares have a Gaussian smearing of 0.1 eV. The PAW data and the cutoff, of 528 eV, are the defaults of the DFT code."]}, "run_times": {"this_property": ["r²SCAN single point (4 atoms, 864 k-points, spin-polarised): 12 s on 4 vCPUs (Intel Xeon).", "NumPy and SciPy, dipolar sum over the spin density: 1 s on 4 vCPUs (Intel Xeon).", "r²SCAN single point with force-theorem magnetic anisotropy, continued from the converged state (4 atoms, 864 k-points, 6,912-point k-mesh for the non-self-consistent bands, spin-polarised): 71 s on 4 vCPUs (Intel Xeon).", "Together these used 5.6 vCPU-minutes."]}}